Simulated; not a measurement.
{"formula": "CeAl2", "space_group": "Fd-3m", "property": "optical response and colour of a metal", "method": {"name": "r²SCAN", "program": "dft", "known_error": "In our tests on 21 metals, its reflectance near 633 nm missed the measured one by 4 percentage points in the median, but by 19 to 28 in copper, TiN and AuAl₂, and in an earlier test by 38 in VN."}, "notes": ["The spectrum is that of independent particles, without local fields or spin–orbit coupling. The free electrons' damping isn't calculated, but taken as 0.1 eV. The transitions between bands are smeared by 0.1 eV, and their lifetimes, which would smooth peaks and dips, are left out.", "A reflectance is a flat surface's at normal incidence, and the colour is that of its mirror reflection in daylight. They and ε are means over polarisations. The film is free-standing and has that mean ε, and the sunlight is AM1.5G. The sphere is far smaller than the wavelength, and a value for a range is a mean over photon energy. The dip is the lowest clear local minimum from 390 to 750 nm, and its place is only rough.", "The lowest plasmon is taken as the first energy at which ε₁ rises through zero with an ε₂ under 2, or under 5 if that zero is sharp. The strongest peak of energy loss can lie far higher. Over 8 eV ε₁ often grazes zero, so the plasmon can be many eV wide, and another zero could have counted. Its energy hasn't been tested against measurement.", "The remaining notes are on the crystal's structure and ground state.", "r²SCAN leaves the 4f electron of trivalent Ce at the Fermi level, which can make an insulator a metal. A partly filled 4f shell has several states in r²SCAN, and a calculation can end in one that is up to 0.1 eV per atom above the lowest.", "r²SCAN can give a metal moments that are too large, or that the real one lacks, and can choose the wrong order."], "caution": "Some of these results are doubtful; see the notes after them.", "values": {"unscreened_plasma_energy_of_free_electrons_eV": 3.41, "least_unscreened_plasma_energy_over_polarisations_eV": 3.36, "lowest_plasmon_eV": 13.65, "interband_onset_eV": null, "reflectance_percent": {"450 nm": 56, "550 nm": 58, "633 nm": 53, "650 nm": 54}, "permittivity_at_633_nm": {"ε1": 1.1, "ε2": 21}, "dip_in_reflectance": {"wavelength_nm": 630, "reflectance_percent": 53}, "interband_ε2": {"0.5 eV": 81, "0.75 eV": 71, "1 eV": 48, "1.25 eV": 41, "1.5 eV": 25, "2 eV": 21, "3 eV": 16, "5 eV": 9.8}, "colour_CIELAB": {"L*": 80, "a*": -3, "b*": 1, "C*": 3}, "sunlight_absorbed_by_an_opaque_piece_percent": 38, "daylight_through_a_10_nm_film_percent": 19, "absorption_of_a_small_sphere_in_water_um2_per_um3": {"400 to 700 nm": 14, "700 to 1350 nm": 4.7}, "mean_interband_ε2_from_800_to_2500_nm": 52}, "structure": {"origin_choice": 2, "cell": {"a": 7.99}, "sites": [["Ce", "8a", 0.125, 0.125, 0.125], ["Al", "16d", 0.5, 0.5, 0.5]], "relaxed_in": "r²SCAN", "starting_structure": "a measured one from the Crystallography Open Database"}, "ground_state": {"method": "r²SCAN", "program": "dft", "energy_above_hull_meV_per_atom": 0, "magnetic_order": "ferromagnetic", "kind_of_order_is_decided_in_this_method": false}, "notes_on_the_results": {"notes": ["The free electrons' plasma energy is 3.41 eV (3.4 at 45° from a, 3.4 at 45° from b and 3.4 along c). The mean ε₁ first rises through zero at 0.52 eV, but with an ε₂ of 89 that is too damped to count as a plasmon. The lowest zero that is sharp, or has little loss, is the plasmon at 13.65 eV.", "The mean ε₂ of the transitions between bands is already over 1 at 0.3 eV, the lowest energy that is looked at, so no onset is given. A clear window, in which it stays under 1 just above the plasmon, is looked for only where the plasmon lies under 5 eV.", "The absorption of a small sphere of it in water has no strong, clear peak between 0.5 and 5 eV, but rises to 52 μm² per μm³ by 5 eV. The sphere's plasmon needs ε₁ near −3.5 and a small ε₂.", "From 0.50 eV to 0.62 eV, ε₁ is negative for one polarisation and positive for another, and that is the widest of several such stretches. But to count as hyperbolic it has to be larger in size than ε₂ in both, and no such range is 0.05 eV wide. Within that stretch it comes nearest at 0.53 eV, where ε is −2.6 + 84i along c and 2.3 + 90i at 45° from b.", "These are the figures of the magnetic order that is given, and can change much with that order. The plasma energy and colour can be far off if the moments are false. Correlation, which makes the electrons of a narrow f band heavier, is left out, so the real plasma energies are probably lower. Its magnetic order, with its orbitals, has less symmetry than the structure, and so adds to any difference between polarisations. Domains, or warmth, would average that part out. r²SCAN misplaces the f levels of Ce, so the transitions from or to them are unreliable.", "The remaining notes are on the crystal's structure and ground state.", "The magnetic order is undecided, since an order that lay near or below parallel spins in rougher runs has no final run on this structure.", "A distortion to a lower symmetry strains the crystal by up to 0.6%, which is averaged out in the structure that is given."]}, "run_times": {"this_property": ["r²SCAN single point with independent-particle optics (6 atoms, 9×9×9 k-mesh, 61 empty bands, spin-polarised): 3.2 min on 16 vCPUs (AMD EPYC)."]}}